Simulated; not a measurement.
{"formula": "CsAgBi2O4", "space_group": "C2/m", "property": "spin–orbit splittings at the band edges", "method": {"name": "r²SCAN with spin–orbit coupling", "program": "dft", "known_error": "In our tests on 11 semiconductors with no atom heavier than tellurium, r²SCAN's split-off energies were typically 5% under the measured ones (in Carrier and Wei, arXiv:cond-mat/0403409), while its gaps are usually too narrow, and its spin splittings have had only one test against measurement (Sakano et al., arXiv:1205.3005)."}, "notes": ["The bands, and so the gap, were made self-consistent with spin–orbit coupling, with no atom moved.", "The crystal has an inversion, which with time reversal keeps every level twofold, so no band's spins are split.", "Coordinates of k are in the reciprocal axes of the conventional cell.", "The remaining notes are on the crystal's structure and ground state.", "r²SCAN+rVV10 puts Cu's and Ag's filled d levels too high, so such a compound's gap is typically 0.8 to 1.5 eV too narrow, and can close.", "With spin–orbit coupling a gap in r²SCAN+rVV10 is usually too narrow, so it needn't be nearer the real one than the gap without."], "values": {"r²SCAN_gap_without_the_coupling_eV": 2.25, "r²SCAN_gap_with_the_coupling_eV": 2.13, "valence_top_at": "zone-boundary point k = (1, 0, 0)", "conduction_bottom_at": "near k = (0.46, 0, 0.3)", "valence_spin_splitting_meV": 0, "valence_spin_splitting_coefficient_α_eV_Å": 0, "conduction_spin_splitting_meV": 0, "conduction_spin_splitting_coefficient_α_eV_Å": 0}, "structure": {"cell": {"a": 15.28, "b": 3.526, "c": 6.43, "beta": 101.59}, "sites": [["Cs", "2a", 0, 0, 0], ["Ag", "2d", 0, 0.5, 0.5], ["Bi", "4i", 0.2073, 0, 0.7654], ["O", "4i", 0.1989, 0, 0.0888], ["O", "4i", 0.3921, 0, 0.2576]], "relaxed_in": "r²SCAN+rVV10", "starting_structure": "a calculated one, made by putting other elements into a structure from the Materials Project or the Crystallography Open Database and relaxing it with the learned potential PET-OMat"}, "ground_state": {"method": "r²SCAN+rVV10", "program": "dft", "energy_above_hull_meV_per_atom": 62, "magnetic_order": "none"}, "notes_on_the_results": {"notes": ["Without the coupling, neither edge is a threefold level that lies clear of the other bands, so no split-off energy is given."]}, "run_times": {"this_property": ["r²SCAN single point, 2 runs (8 atoms): 12 s (60 k-points) and 15 s (240 k-points) on 4 vCPUs (Intel Xeon).", "r²SCAN single point with band energies, 2 runs (8 atoms, 60 k-points): 13 s (bands at 34 k-points) and 15 s (bands at 133 k-points) on 4 vCPUs (Intel Xeon).", "r²SCAN+SOC single point with band energies (8 atoms, 60 k-points, with a search for the band edges over many further k-points): 11 s on 16 vCPUs (Intel Xeon).", "Together these used 6.6 vCPU-minutes."]}}